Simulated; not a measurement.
{"formula": "PtRhSbO6", "space_group": "P-31c", "property": "spin–orbit splittings at the band edges", "method": {"name": "r²SCAN with spin–orbit coupling", "program": "dft", "known_error": "In our tests on 11 semiconductors with no atom heavier than tellurium, r²SCAN's split-off energies were typically 5% under the measured ones (in Carrier and Wei, arXiv:cond-mat/0403409), while its gaps are usually too narrow, and its spin splittings have had only one test against measurement (Sakano et al., arXiv:1205.3005)."}, "notes": ["The bands, and so the gap, were made self-consistent with spin–orbit coupling, with no atom moved.", "The crystal has an inversion, which with time reversal keeps every level twofold, so no band's spins are split.", "Coordinates of k are in the reciprocal axes of the conventional cell."], "caution": "The crystal's structure or ground state is in some doubt; see the notes after the results.", "values": {"r²SCAN_gap_without_the_coupling_eV": 0.8, "r²SCAN_gap_with_the_coupling_eV": 0.8, "valence_top_at": "near k = (0.67, −0.33, 0.42)", "conduction_bottom_at": "near k = (0.4, 0.18, 0.37)", "valence_spin_splitting_meV": 0, "valence_spin_splitting_coefficient_α_eV_Å": 0, "conduction_spin_splitting_meV": 0, "conduction_spin_splitting_coefficient_α_eV_Å": 0}, "structure": {"cell": {"a": 5.143, "c": 8.589}, "sites": [["Pt", "2c", "1/3", "2/3", 0.25], ["Rh", "2b", 0, 0, 0], ["Sb", "2d", "2/3", "1/3", 0.25], ["O", "12i", 0.0029, 0.3452, 0.6256]], "relaxed_in": "r²SCAN", "starting_structure": "a calculated one from the Alexandria database"}, "ground_state": {"method": "r²SCAN", "program": "dft", "energy_above_hull_meV_per_atom": 89, "magnetic_order": "none"}, "notes_on_the_results": {"notes": ["Without the coupling, neither edge is a threefold level that lies clear of the other bands, so no split-off energy is given.", "The remaining notes are on the crystal's structure and ground state.", "In our tests on compounds of Rh, Ir, Pd, Pt or Au with oxygen or a halogen, so narrow a gap in r²SCAN was typically 45 to 65% narrower than HSE06's, which may itself be too wide."]}, "run_times": {"this_property": ["r²SCAN+SOC single point with band energies (18 atoms, 81 k-points, with a search for the band edges over many further k-points): 16 s on 16 vCPUs (AMD EPYC)."]}}